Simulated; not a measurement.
{"material": "amorphous Cu₆₆Si₃₄", "nominal_atomic_percent": {"Cu": 66.0, "Si": 34.0}, "how_its_cells_were_made": "The learned potential PET-MAD-S 1.6 cooled 6 melts of about 100 atoms (starting temperature 1100 to 1200 K) at 12 to 38 K/ps, with its pressure corrected to DFT's, to 45% of their starting temperature, and then to 300 K in a few ps. VASP, in r²SCAN at one k-point, without spin, then relaxed each glass's atoms and volume at 0 K. So fast a quench leaves more disorder than a real glass has, and the composition may really crystallise or unmix.", "cell": "Number 5 of 6. One cell's values scatter about the glass's.", "atoms_in_the_cell": {"Cu": 66, "Si": 34}, "structure": {"method": "A learned potential's quench, relaxed in r²SCAN by VASP.", "cubic_cell_side_angstrom": 10.829, "positions_angstrom": {"Cu": [[9.49, 1.55, 7.08], [3.59, 5.39, 0.19], [7.35, 2.63, 6.49], [4.13, 1.24, 9.55], [10.67, 6.29, 0.69], [6.21, 5.98, 4.27], [1.8, 9.19, 4.37], [0.84, 0.46, 7.3], [0.53, 2.49, 0.02], [8.25, 9.53, 9.75], [1.09, 2.81, 5.92], [10.68, 7.28, 4.58], [4.36, 7.57, 10.01], [4.58, 1.16, 3.18], [3.05, 4.8, 6.13], [6.37, 8.54, 4.83], [1.37, 4.42, 1.27], [3.02, 8.58, 6.45], [5.08, 9.96, 6.69], [1.73, 4.24, 3.82], [5.7, 9.66, 2.61], [2.72, 0.94, 1.13], [8.51, 3.17, 2.81], [7.48, 0.06, 6.04], [3.57, 2.67, 5.08], [1.44, 8.99, 8.5], [10.59, 4.63, 9.68], [8.72, 2.98, 9.21], [5.39, 5.36, 8.85], [2.9, 0.35, 5.68], [6.19, 1.04, 8.1], [2.93, 9.63, 10.45], [3.07, 6.47, 8.11], [9.95, 8.15, 8.27], [7.06, 1.65, 4.13], [7.09, 7.66, 2.47], [2.28, 6.7, 4.67], [7.63, 5.31, 1.89], [3.21, 9.45, 2.16], [5.01, 2.23, 0.75], [0.37, 0.61, 4.86], [8.39, 7.42, 0.21], [7.14, 8.9, 7.58], [0.98, 7.14, 6.84], [8.88, 9.73, 1.4], [6.73, 6.61, 6.61], [1.16, 4.85, 7.77], [9.25, 1.58, 0.8], [1.65, 0.79, 9.59], [10.77, 8.65, 10.68], [5.38, 9.82, 9.28], [3.59, 3.54, 2.27], [9.8, 3.89, 6.9], [4.98, 3.18, 7.33], [6.98, 0.86, 1.75], [8.15, 4.51, 5.04], [10.18, 5.13, 3.05], [9.3, 6.3, 6.57], [4.38, 7.48, 3.44], [9.4, 0.86, 3.11], [9.91, 0.72, 9.39], [7.33, 3.11, 0.62], [10.16, 9.44, 3.68], [8.76, 8.68, 5.67], [1.13, 7.92, 2.35], [7.73, 5.13, 10.09]], "Si": [[0.01, 2.76, 2.43], [6.13, 3.05, 9.45], [2.69, 6.02, 2.41], [2.8, 2.01, 7.49], [3.2, 10.45, 8.1], [7.52, 0.96, 10.16], [8.39, 6.72, 4.27], [3.27, 4.16, 8.68], [4.85, 10.65, 0.7], [5.05, 7.81, 7.82], [6.03, 6.36, 0.27], [5.1, 5.55, 2.25], [0.43, 5.16, 5.49], [8.04, 6.94, 8.61], [5.72, 3.81, 5.07], [9.32, 2.36, 4.94], [5.99, 3.33, 2.68], [9.52, 4.16, 0.8], [9.58, 7.54, 2.3], [1.15, 10.66, 2.67], [0.4, 2.64, 8.44], [9.15, 10.21, 7.56], [0.23, 9.28, 6.19], [6.38, 8.77, 0.37], [0.24, 0.04, 0.56], [4.45, 6.7, 5.73], [7.68, 4.68, 7.73], [2.05, 1.9, 3.5], [7.77, 10.12, 3.67], [0.77, 6.71, 9.29], [4.19, 9.63, 4.43], [2.24, 7.47, 0.29], [2.85, 3.06, 10.74], [5.38, 1.25, 5.73]]}}, "density": {"method": "The volume that VASP's r²SCAN gave after the learned potential's quench.", "known_error": "Against 31 measured amorphous metals it was 3% high on average, and its root-mean-square error in a change was 9%.", "g_per_cm3": 6.73}, "resistivity": {"method": "Calculated by the Kubo–Greenwood formula, in r²SCAN without spin, by our plane-wave PAW DFT code, at 500 eV on a shifted 3×3×3 mesh. The formula's delta function is broadened to a half-width of 0.1 eV at 1/e of its height. The conductivity is averaged over the axes. The structure is VASP's relaxed one, with no thermal motion, so the temperature enters only by the Fermi function. Spin–orbit coupling, localisation beyond the cell, and a real sample's impurities, voids and surfaces are left out.", "known_error": "It narrowly missed our bar on 93 measured amorphous metals with under 40% of Mn, Fe and Co. It was about 10% low on average, and the root-mean-square error of the logarithm was 26% (32% among films), against 53% for one constant. By a split made afterwards, the 71 that are based on transition metals give 21% against 28%, with 83% of clearly different pairs in the right order, where our bar is 85%. All ten that measure over 300 µΩ cm came out at 0.4 to 0.7 of that. Only one of the 93 held nitrogen, and none was a boride or phosphide of an early transition metal.", "cautions": ["Some of these results are doubtful; see the notes after them."], "at_300_k_microohm_cm": 113.0, "at_other_broadenings_microohm_cm": {"0.05 eV": 127.0, "0.2 eV": 116.0, "0.4 eV": 122.0}, "notes_on_the_results": {"cautions": ["In this cell, Bragg reflections are stronger than in most of our glasses, and such partial order can lower the resistivity.", "Among the checked alloys that were calculated at 100 to 200 µΩ cm, one constant did as well as this method (22%), so a small difference from another such alloy may not be real."]}}, "density_of_states": {"method": "Our sums over the same levels, in r²SCAN without spin, by our plane-wave PAW DFT code, each broadened by exp(−x²/s²) with s = 0.15 eV, and counting both spins.", "known_error": "It wasn't checked against measurements. A measured Sommerfeld coefficient is larger than the bare one, by the electrons' coupling to vibrations and spins.", "at_the_fermi_level_per_ev_and_atom": 0.27}, "run_times": ["r²SCAN ground state and Kubo–Greenwood sums in our DFT code (100 atoms): 152 s on 16 vCPUs (AMD EPYC)."]}